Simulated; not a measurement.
{"formula": "Mg5ZnGa6", "space_group": "Immm", "property": "plasma frequency and Fermi velocity", "method": {"name": "r²SCAN", "program": "The DFT code and BoltzTraP2 26.3.1", "known_error": "In our tests on 28 metals, its plasma frequencies missed the measured ones by 13% in the median and were mostly too high, most of all in the magnets Fe and FeSn, at 1.7 and 2.6 times the measured."}, "notes": ["BoltzTraP2 interpolated the bands from 8685 irreducible k-points. The sums over the Fermi surface are at 300 K, without spin–orbit coupling. The plasma frequency is Drude's, unscreened. All electrons are taken to have one mean free path λ, which isn't calculated. Correlations that make electrons heavier are left out."], "values": {"plasma_frequency_eV": 8.81, "rms_fermi_velocity_1e5_m_per_s": 13.0, "resistivity_times_mean_free_path_1e-16_ohm_m2": 8.61, "lowest_plasma_frequency_eV": 7.99, "highest_plasma_frequency_eV": 9.25, "resistivity_times_mean_free_path_along_best_axis_1e-16_ohm_m2": 7.84, "resistivity_times_mean_free_path_along_worst_axis_1e-16_ohm_m2": 10.1}, "structure": {"cell": {"a": 4.196, "b": 8.131, "c": 12.641}, "sites": [["Mg", "2a", 0, 0, 0], ["Mg", "4i", 0, 0, 0.3439], ["Mg", "4j", 0.5, 0, 0.1696], ["Zn", "2d", 0.5, 0, 0.5], ["Ga", "4h", 0, 0.2522, 0.5], ["Ga", "8l", 0, 0.2498, 0.1659]], "relaxed_in": "r²SCAN", "starting_structure": "a calculated one from the Alexandria database"}, "ground_state": {"method": "r²SCAN", "program": "dft", "energy_above_hull_meV_per_atom": 70, "magnetic_order": "none"}, "notes_on_the_results": {"notes": ["The plasma frequency is 9.25 eV along c, 9.12 along a and 7.99 along b, with a root mean square of 8.81. On their own k-mesh, these sums have 0.32 states per eV and atom at the Fermi level.", "The resistivity times λ is 7.84 × 10⁻¹⁶ Ω m² along c, 8.20 along a and 10.1 along b, with a harmonic mean of 8.61."]}, "run_times": {"this_property": ["r²SCAN single point with band energies, 15 runs (12 atoms, 288 k-points): from 10 s (bands at 76 k-points) to 85 s (bands at 457 k-points) on 16 vCPUs, summing to 11 min.", "BoltzTraP2, band interpolation and Boltzmann transport, 4 runs (12 atoms): from 14 s (7 bands, 76 irreducible k-points) to 25 s (8 bands, 457 irreducible k-points) on 4 vCPUs (Intel Xeon), summing to 76 s.", "BoltzTraP2, band interpolation and Boltzmann transport, 2 runs (12 atoms, 8 bands): 40 s (3,194 irreducible k-points) and 4.5 min (8,685 irreducible k-points) on 32 vCPUs (Intel Xeon).", "Together these used 5.6 vCPU-hours."]}}